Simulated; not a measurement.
{"film": "amorphous In–Zn oxide (In:Zn = 2:1)", "defect": "an oxygen vacancy", "method": "Plane-wave PAW DFT in VASP 6.6.1, with the potentials In_d, Ga_d_GW, Zn, O and H, at 450 eV, in a periodic amorphous cell of about 72 metal atoms, made self-consistent at the one k-point (¼, ¼, ¼). Each run begins with a rough one in PBEsol, which in a charged cell gives a BRMIX warning, as it starts from neutral atoms. Every run is a single point at a structure that r²SCAN relaxed in our DFT code, in a cell that a learned potential had quenched. A defect's structure is a minimum from a search about one site. It needn't be the lowest there, nor its charge the stable one. The cell has one defect for about 100 O, and a uniform background cancels any charge. Its O are matched to the perfect film's by the least movement, which also names any vacant site, and a distance from the defect is from the nearest of that site and its H. r²SCAN and LAK are meta-GGAs, and HSE06 is a screened hybrid. A quadrupole coupling, as NMR sees it, is C_Q = eQV_zz/h, where V_zz is the largest principal value in size of the electric field gradient at the nucleus, with the atoms at rest and no spin. η is that tensor's asymmetry, from 0 to 1, and near 1 the sign of C_Q means little. Q is 2.85783 for ²H, −25.58 for ¹⁷O, 772 for ¹¹⁵In, 107 for ⁷¹Ga and 122 for ⁶⁷Zn, in mb (Pyykkö, Mol. Phys. 116, 1328, 2018), the last good to 8%. The cores are frozen, so their polarisation is left out. The atoms described are any H, any hydroxyl's O, the nearest metal to any H on metal and, where electrons are trapped, the nearby metal or pair of metals whose spheres gain most s electrons in r²SCAN. Beside an H, those must also match the metals that hold the electrons in our DFT code. If that leaves no O or no metal, the most changed one is added, which is that within 4 Å whose 1s level the defect moves most, up or down. In, Ga and Zn count as bonded to O within 2.65, 2.35 and 2.5 Å, and to H within 2.45, 2.2 and 2.25, and H to O within 1.3.", "film's_making": "The film is modelled by 8 cubic, periodic and stoichiometric cells of 168 atoms, with no surface and no hydrogen of their own. A learned potential cooled each from a melt, at 30 K/ps from 1,900 to 700 K, at no pressure. Most compositions were cooled more slowly, but those like this one then tend to crystallise. r²SCAN relaxed the cells to zero pressure, though a cube keeps a shear stress of about 1 GPa, and aged them: it put a vacancy (neutral, and +2) or a proton at each O, or a hydride beside each metal atom, relaxed, undid that and relaxed again, and kept any form that was over 0.04 eV lower with no O–O or metal–metal bond. A wider search can still find lower ones. A sputtered or ALD film isn't made so, and its structure may differ.", "known_errors": "Against PySCF's r²SCAN with all electrons in 11 small molecules, the gradients at In, Ga and Zn were on average 10 to 12% too small with the usual potentials, and 2 to 4% with semicore ones, which free the next s and p shells. With either they were about 4% too small at O, and 3% too large at H. In four cells of amorphous InGaZnO₄, semicore potentials raised In's by 10%, Ga's by 9% and Zn's by 4%. No value here is corrected for that. In five defects' cells with the usual potentials, a cutoff of 600 eV or four k-points moved an element's in r²SCAN by under 1% on average. No larger cell was tried, and no second code has repeated a film.", "lab_check": "Against seven measured couplings of Zn, Ga and O in crystalline oxides and hydroxides, r²SCAN's median miss was 20%, which misses our bar of 15%, LAK's 20% and HSE06's 18%. r²SCAN's were 20 to 26% too small at three Ga, 43% at the one Zn, and up to 17% too large at three O. With semicore potentials, which we tried afterwards, its median miss was 18%. We found none at In or H, or in a film.", "series": "Quadrupole couplings: oxygen vacancies in amorphous In–Zn oxide (In:Zn = 2:1)", "cell": {"name": "cell 3, site 109", "atoms_with_no_defect": "In48 Zn24 O96", "side_Å": 13.03, "film's_density_g/cm³": 6.48}, "charge": "+2", "metals_about_the_vacant_site_in_the_perfect_film": "In3", "atoms_within_4_Å_of_the_defect_or_described_below,_by_their_numbers_in_this_cell,_xyz_in_Å": "the vacant site: 0.00 0.00 0.00; In 43: -1.84 -1.35 -0.45; O 162: -1.60 -0.66 1.81; In 38: 2.12 -0.37 1.61; O 131: 0.89 1.23 2.29; O 159: 1.20 2.44 -0.55; In 24: -1.14 1.44 2.10; Zn 65: -0.67 2.53 -1.17; O 145: -0.57 -2.81 0.14; Zn 70: -0.05 0.41 -3.01; O 84: 1.81 0.07 -2.44; O 161: 2.66 -1.60 0.03; O 152: -3.05 0.34 -0.51; O 163: -1.51 -0.87 -2.59; O 102: -1.60 2.77 0.54; O 79: 1.09 -2.16 2.34; In 2: 2.99 1.61 -1.22; O 147: -1.32 1.94 -2.85; In 6: -1.01 -2.63 2.41; O 140: 3.35 1.27 0.98; In 45: 1.52 -3.40 0.40; In 25: 2.00 2.93 1.46", "about_this_form": ["The film doesn't go back once this defect is undone, so its changes include a lasting rearrangement."], "nuclei": [{"nucleus": "¹⁷O of atom 162", "is": "the most changed O within 4 Å", "neighbours_(and_how_many_O_each_metal_has)": "In at 2.15 Å (6 O), In at 2.17 Å (5 O), In at 2.28 Å (6 O), In at 2.37 Å (5 O)", "from_the_defect_Å": 2.5, "in_the_perfect_film": "In at 2.05 Å (6 O), In at 2.09 Å (5 O), In at 2.13 Å (6 O), In at 2.45 Å (6 O)", "moved_from_there_Å": 0.33, "in_the_perfect_film_in_r²SCAN": {"C_Q_MHz": -2.6, "η": 0.83}, "C_Q_MHz": {"r²SCAN": 3.29, "LAK": 3.14, "HSE06": 3.44}, "η": {"r²SCAN": 0.73, "LAK": 0.68, "HSE06": 0.76}}, {"nucleus": "¹¹⁵In of atom 43", "is": "the most changed metal within 4 Å", "neighbours": "O at 2.03, 2.07, 2.15, 2.22 and 2.37 Å; nearest metal In at 3.24 Å", "from_the_defect_Å": 2.33, "in_the_perfect_film": "O at 2.07, 2.16, 2.18, 2.20, 2.27 and 2.45 Å; nearest metal In at 3.12 Å", "moved_from_there_Å": 0.24, "in_the_perfect_film_in_r²SCAN": {"C_Q_MHz": -204, "η": 0.98}, "C_Q_MHz": {"r²SCAN": -361, "LAK": -359, "HSE06": -382}, "η": {"r²SCAN": 0.16, "LAK": 0.15, "HSE06": 0.16}}], "other_atoms_within_4_Å": {"columns": "the atom (and its neighbours), its distance from the defect in Å, C_Q in MHz in the perfect film in r²SCAN, the same here in r²SCAN, LAK and HSE06, and η here in r²SCAN", "rows": ["In 38 (5 O, was 6 O) 2.69 -90 274 269 290 0.66", "O 131 (In4) 2.74 -1.69 -1.86 1.66 -2.00 0.97", "O 159 (In3Zn) 2.77 2.16 1.77 1.55 1.86 0.86", "In 24 (5 O) 2.79 199 221 218 232 0.88", "Zn 65 (4 O) 2.86 -13.8 -20.1 -20.3 -21.3 0.70", "O 145 (In4) 2.87 -2.46 -3.86 -3.53 -4.07 0.33", "Zn 70 (4 O) 3.04 21.4 23.8 24.2 24.1 0.58", "O 84 (In2Zn2) 3.04 3.85 3.77 3.50 3.95 0.74", "O 161 (In2Zn, was In3Zn) 3.10 3.04 3.90 3.54 4.14 0.05", "O 152 (In4) 3.11 -1.71 -2.68 -2.48 -2.80 0.53", "O 163 (In2Zn2) 3.12 -0.76 -1.55 -1.51 -1.64 0.69", "O 102 (In2Zn2) 3.24 1.45 1.02 0.98 1.12 0.24", "O 79 (In4) 3.36 -2.69 2.81 2.49 3.09 0.76", "In 2 (6 O) 3.61 300 295 292 310 0.65", "O 147 (InZn2) 3.69 -1.99 -2.35 -2.30 -2.38 0.37", "In 6 (6 O) 3.71 200 -136 -136 -141 0.92", "O 140 (In4) 3.72 2.27 2.37 2.27 2.46 0.73", "In 45 (6 O) 3.75 157 155 153 166 0.78", "In 25 (5 O) 3.84 325 340 337 358 0.39"]}, "run_times": ["r²SCAN ground state, with core levels and field gradients, in VASP, 2 runs (167 to 168 atoms): 779 to 784 s each on 16 vCPUs (Intel Xeon).", "LAK ground state, with core levels and field gradients, in VASP (167 atoms): 1,156 s on 16 vCPUs (Intel Xeon).", "HSE06 ground state, with core levels and field gradients, in VASP (167 atoms): 3,533 s on 16 vCPUs (Intel Xeon)."]}